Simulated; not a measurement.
{"formula": "CaV2O6", "space_group": "C2/m", "property": "permittivity and refractive index", "units": {}, "notes": ["The starting structure is a calculated one from the Materials Project, with 9 atoms in the primitive cell.", "The ground states with a U are in PBE+U (U = 2.4 eV on V).", "A method without structure_from relaxed the crystal itself. Its time sums all of its runs on this crystal, with any search of magnetic orders. A method with structure_from starts from that ground state, whose runs its time leaves out, and so does one with relaxed_again_from, which then relaxes the crystal by its own method. Runs on elements and free atoms, which many crystals share, are mostly left out too. Machines differ, so like runs' times can differ severalfold. K-points are counted before symmetry."], "notes_on_several_methods": [{"methods": ["B3LYP", "HSE06", "HSE06+D3", "HSEsol", "PBE0", "r²SCAN0", "r²SCANh"], "note": "The force constants come from a coarser k-mesh than usual, and are corrected by the change that r²SCAN shows between the two."}], "caution": "Some of these results are doubtful; see the notes after them.", "calculated": {"the local density approximation": [{"method": "LDA", "program": "our DFT code", "structure_from": "LDA", "calculation": "the dielectric response", "qualified_as": {"refractive index": "of the electrons alone, at long wavelengths", "birefringence": "of the electrons alone, at long wavelengths; in size"}, "values": {"static permittivity": 11.8, "electronic permittivity": 4.24, "refractive index": 2.06, "birefringence": 0.262}, "details": {"static permittivity": "a mean over directions, with 8.49 along a, 17.4 across it in the plane of a and b, and 9.33 normal to that of the calculated C2/m cell", "electronic permittivity": "a mean over directions, with 3.81 along a, 4.9 across it in the plane of a and b, and 4 normal to that of the calculated C2/m cell", "refractive index": "a mean over directions, with 1.95 along a, 2.21 across it in the plane of a and b, and 2 normal to that of the calculated C2/m cell"}, "vCPU_hours": 0.17, "longest_run": "Our DFT code, LDA DFPT Γ-point phonons, permittivity and Born charges with their ground state (9 atoms, 120 k-points, further k-points of its own for the field's response): 38 s on 16 vCPUs (Intel Xeon)"}], "GGAs": [{"method": "BLYP", "program": "our DFT code", "structure_from": "BLYP", "calculation": "the dielectric response", "qualified_as": {"refractive index": "of the electrons alone, at long wavelengths", "birefringence": "of the electrons alone, at long wavelengths; in size"}, "caution": "Some of these results are doubtful; see the notes after them.", "values": {"static permittivity": 12.0, "electronic permittivity": 3.73, "refractive index": 1.93, "birefringence": 0.329}, "details": {"static permittivity": "a mean over directions, with 7.6 along a, 19.8 across it in the plane of a and b, and 8.75 normal to that of the calculated C2/m cell", "electronic permittivity": "a mean over directions, with 3.17 along a, 4.44 across it in the plane of a and b, and 3.57 normal to that of the calculated C2/m cell", "refractive index": "a mean over directions, with 1.78 along a, 2.11 across it in the plane of a and b, and 1.89 normal to that of the calculated C2/m cell"}, "vCPU_hours": 0.2, "longest_run": "Our DFT code, BLYP DFPT Γ-point phonons, permittivity and Born charges with their ground state (9 atoms, 108 k-points, 108-point k-mesh for the density and further k-points of its own for the field's response): 46 s on 16 vCPUs (Intel Xeon)"}, {"method": "PBE", "program": "our DFT code", "structure_from": "PBE", "calculation": "the dielectric response", "qualified_as": {"refractive index": "of the electrons alone, at long wavelengths", "birefringence": "of the electrons alone, at long wavelengths; in size"}, "caution": "Some of these results are doubtful; see the notes after them.", "values": {"static permittivity": 11.8, "electronic permittivity": 3.74, "refractive index": 1.93, "birefringence": 0.31}, "details": {"static permittivity": "a mean over directions, with 7.78 along a, 18.7 across it in the plane of a and b, and 8.83 normal to that of the calculated C2/m cell", "electronic permittivity": "a mean over directions, with 3.22 along a, 4.41 across it in the plane of a and b, and 3.59 normal to that of the calculated C2/m cell", "refractive index": "a mean over directions, with 1.79 along a, 2.1 across it in the plane of a and b, and 1.9 normal to that of the calculated C2/m cell"}, "vCPU_hours": 0.41, "longest_run": "Our DFT code, PBE DFPT Γ-point phonons, permittivity and Born charges with their ground state (9 atoms, 120 k-points): 92 s on 16 vCPUs (Intel Xeon)"}, {"method": "PBEsol", "program": "our DFT code", "structure_from": "PBEsol", "calculation": "the dielectric response", "qualified_as": {"refractive index": "of the electrons alone, at long wavelengths", "birefringence": "of the electrons alone, at long wavelengths; in size"}, "values": {"static permittivity": 11.2, "electronic permittivity": 3.87, "refractive index": 1.97, "birefringence": 0.289}, "details": {"static permittivity": "a mean over directions, with 7.76 along a, 17 across it in the plane of a and b, and 8.87 normal to that of the calculated C2/m cell", "electronic permittivity": "a mean over directions, with 3.37 along a, 4.51 across it in the plane of a and b, and 3.73 normal to that of the calculated C2/m cell", "refractive index": "a mean over directions, with 1.84 along a, 2.12 across it in the plane of a and b, and 1.93 normal to that of the calculated C2/m cell"}, "vCPU_hours": 0.071, "longest_run": "Our DFT code, PBEsol DFPT Γ-point phonons, permittivity and Born charges with their ground state (9 atoms, 120 k-points, further k-points of its own for the field's response): 16 s on 16 vCPUs (Intel Xeon)"}, {"method": "revPBE", "program": "our DFT code", "structure_from": "revPBE", "calculation": "the dielectric response", "qualified_as": {"refractive index": "of the electrons alone, at long wavelengths", "birefringence": "of the electrons alone, at long wavelengths; in size"}, "caution": "Some of these results are doubtful; see the notes after them.", "values": {"static permittivity": 12.7, "electronic permittivity": 3.67, "refractive index": 1.92, "birefringence": 0.324}, "details": {"static permittivity": "a mean over directions, with 8.15 along a, 20.7 across it in the plane of a and b, and 9.29 normal to that of the calculated C2/m cell", "electronic permittivity": "a mean over directions, with 3.13 along a, 4.36 across it in the plane of a and b, and 3.52 normal to that of the calculated C2/m cell", "refractive index": "a mean over directions, with 1.77 along a, 2.09 across it in the plane of a and b, and 1.88 normal to that of the calculated C2/m cell"}, "vCPU_hours": 0.08, "longest_run": "Our DFT code, revPBE DFPT Γ-point phonons, permittivity and Born charges with their ground state (9 atoms, 108 k-points, 108-point k-mesh for the density and further k-points of its own for the field's response): 18 s on 16 vCPUs (Intel Xeon)"}, {"method": "RPBE", "program": "our DFT code", "structure_from": "RPBE", "calculation": "the dielectric response", "qualified_as": {"refractive index": "of the electrons alone, at long wavelengths", "birefringence": "of the electrons alone, at long wavelengths; in size"}, "caution": "Some of these results are doubtful; see the notes after them.", "values": {"static permittivity": 13.1, "electronic permittivity": 3.66, "refractive index": 1.91, "birefringence": 0.328}, "details": {"static permittivity": "a mean over directions, with 8.26 along a, 21.6 across it in the plane of a and b, and 9.44 normal to that of the calculated C2/m cell", "electronic permittivity": "a mean over directions, with 3.12 along a, 4.36 across it in the plane of a and b, and 3.51 normal to that of the calculated C2/m cell", "refractive index": "a mean over directions, with 1.77 along a, 2.09 across it in the plane of a and b, and 1.87 normal to that of the calculated C2/m cell"}, "vCPU_hours": 0.093, "longest_run": "Our DFT code, RPBE DFPT Γ-point phonons, permittivity and Born charges with their ground state (9 atoms, 108 k-points, 108-point k-mesh for the density and further k-points of its own for the field's response): 21 s on 16 vCPUs (Intel Xeon)"}], "GGAs with dispersion forces": [{"method": "PBE+D3", "program": "our DFT code", "structure_from": "PBE+D3", "calculation": "the dielectric response", "qualified_as": {"refractive index": "of the electrons alone, at long wavelengths", "birefringence": "of the electrons alone, at long wavelengths; in size"}, "values": {"static permittivity": 12.6, "electronic permittivity": 4.08, "refractive index": 2.02, "birefringence": 0.293}, "details": {"static permittivity": "a mean over directions, with 8.37 along a, 19.8 across it in the plane of a and b, and 9.53 normal to that of the calculated C2/m cell", "electronic permittivity": "a mean over directions, with 3.6 along a, 4.8 across it in the plane of a and b, and 3.85 normal to that of the calculated C2/m cell", "refractive index": "a mean over directions, with 1.9 along a, 2.19 across it in the plane of a and b, and 1.96 normal to that of the calculated C2/m cell"}, "vCPU_hours": 0.38, "longest_run": "Our DFT code, PBE+D3 DFPT Γ-point phonons, permittivity and Born charges with their ground state (9 atoms, 120 k-points): 86 s on 16 vCPUs (AMD EPYC)"}, {"method": "revPBE+D3", "program": "our DFT code", "structure_from": "revPBE+D3", "calculation": "the dielectric response", "qualified_as": {"refractive index": "of the electrons alone, at long wavelengths", "birefringence": "of the electrons alone, at long wavelengths; in size"}, "caution": "Some of these results are doubtful; see the notes after them.", "values": {"static permittivity": 19.5, "electronic permittivity": 4.99, "refractive index": 2.23, "birefringence": 0.413}, "details": {"static permittivity": "a mean over directions, with 19.8 along a, 29.2 across it in the plane of a and b, and 9.62 normal to that of the calculated C2/m cell", "electronic permittivity": "a mean over directions, with 4.92 along a, 5.94 across it in the plane of a and b, and 4.1 normal to that of the calculated C2/m cell", "refractive index": "a mean over directions, with 2.22 along a, 2.44 across it in the plane of a and b, and 2.03 normal to that of the calculated C2/m cell"}, "vCPU_hours": 0.053, "longest_run": "Our DFT code, revPBE+D3 DFPT Γ-point phonons, permittivity and Born charges with their ground state (9 atoms, 120 k-points, further k-points of its own for the field's response): 12 s on 16 vCPUs (Intel Xeon)", "notes_on_the_results": {"notes": ["The k-mesh may be coarse for the vibrations. It wasn't refined further, since a small error in their forces would change the static permittivity by under 4%."]}}], "meta-GGAs": [{"method": "r²SCAN", "program": "our DFT code", "structure_from": "r²SCAN", "calculation": "the dielectric response", "qualified_as": {"refractive index": "of the electrons alone, at long wavelengths", "birefringence": "of the electrons alone, at long wavelengths; in size"}, "caution": "Some of these results are doubtful; see the notes after them.", "values": {"static permittivity": 11.3, "electronic permittivity": 3.74, "refractive index": 1.93, "birefringence": 0.249}, "details": {"static permittivity": "a mean over directions, with 7.52 along a, 17.5 across it in the plane of a and b, and 8.8 normal to that of the calculated C2/m cell", "electronic permittivity": "a mean over directions, with 3.33 along a, 4.3 across it in the plane of a and b, and 3.6 normal to that of the calculated C2/m cell", "refractive index": "a mean over directions, with 1.83 along a, 2.07 across it in the plane of a and b, and 1.9 normal to that of the calculated C2/m cell"}, "vCPU_hours": 0.069, "longest_run": "Our DFT code, r²SCAN DFPT Γ-point phonons, permittivity and Born charges with their ground state (9 atoms, 100 k-points, 100-point k-mesh for the density and further k-points of its own for the field's response): 62 s on 4 vCPUs (Intel Xeon Platinum 8488C)", "notes_on_the_results": {"notes": ["The k-mesh may be coarse for the vibrations. It wasn't refined further, since a small error in their forces would change the static permittivity by under 4%."]}}, {"method": "r²SCAN", "program": "VASP 6.6.1", "structure_from": "r²SCAN", "calculation": "the dielectric response", "qualified_as": {"refractive index": "of the electrons alone, at long wavelengths", "birefringence": "of the electrons alone, at long wavelengths; in size"}, "notes": ["VASP calculated the response to a field from finite fields, and the vibrations at Γ from displacements in r²SCAN, for the crystal as our DFT code relaxed it."], "values": {"static permittivity": 11.3, "electronic permittivity": 3.74, "refractive index": 1.93, "birefringence": 0.246}, "details": {"static permittivity": "a mean over directions, with 7.55 along a, 17.5 across it in the plane of a and b, and 8.82 normal to that of the calculated C2/m cell", "electronic permittivity": "a mean over directions, with 3.33 along a, 4.29 across it in the plane of a and b, and 3.6 normal to that of the calculated C2/m cell", "refractive index": "a mean over directions, with 1.82 along a, 2.07 across it in the plane of a and b, and 1.9 normal to that of the calculated C2/m cell"}}, {"method": "r²SCAN", "program": "our DFT code", "structure_from": "r²SCAN+rVV10", "calculation": "the dielectric response", "qualified_as": {"refractive index": "of the electrons alone, at long wavelengths", "birefringence": "of the electrons alone, at long wavelengths; in size"}, "values": {"electronic permittivity": 3.93, "refractive index": 1.98, "birefringence": 0.243}, "details": {"electronic permittivity": "a mean over directions, with 3.57 along a, 4.53 across it in the plane of a and b, and 3.71 normal to that of the calculated C2/m cell", "refractive index": "a mean over directions, with 1.89 along a, 2.13 across it in the plane of a and b, and 1.92 normal to that of the calculated C2/m cell"}, "vCPU_hours": 0.34, "longest_run": "Our DFT code, r²SCAN+rVV10 finite-difference Γ-point phonons with their ground state (9 atoms, 100 k-points): 71 s on 16 vCPUs (Intel Xeon)", "time_is_shared_with": ["r²SCAN+rVV10"]}, {"method": "r²SCAN", "program": "our DFT code", "structure_from": "r²SCAN+D4", "calculation": "the dielectric response", "qualified_as": {"refractive index": "of the electrons alone, at long wavelengths", "birefringence": "of the electrons alone, at long wavelengths; in size"}, "values": {"electronic permittivity": 3.71, "refractive index": 1.93, "birefringence": 0.248}, "details": {"electronic permittivity": "a mean over directions, with 3.3 along a, 4.26 across it in the plane of a and b, and 3.56 normal to that of the calculated C2/m cell", "refractive index": "a mean over directions, with 1.82 along a, 2.06 across it in the plane of a and b, and 1.89 normal to that of the calculated C2/m cell"}, "vCPU_hours": 0.51, "longest_run": "Our DFT code, r²SCAN+D4 finite-difference Γ-point phonons with their ground state (9 atoms, 80 k-points): 1.8 min on 16 vCPUs (Intel Xeon)", "time_is_shared_with": ["r²SCAN+D4"]}, {"method": "r²SCAN+D3", "program": "our DFT code", "structure_from": "r²SCAN+D3", "calculation": "the dielectric response", "qualified_as": {"refractive index": "of the electrons alone, at long wavelengths", "birefringence": "of the electrons alone, at long wavelengths; in size"}, "caution": "Some of these results are doubtful; see the notes after them.", "values": {"static permittivity": 11.6, "electronic permittivity": 3.88, "refractive index": 1.97, "birefringence": 0.243}, "details": {"static permittivity": "a mean over directions, with 7.98 along a, 17.9 across it in the plane of a and b, and 8.95 normal to that of the calculated C2/m cell", "electronic permittivity": "a mean over directions, with 3.5 along a, 4.46 across it in the plane of a and b, and 3.68 normal to that of the calculated C2/m cell", "refractive index": "a mean over directions, with 1.87 along a, 2.11 across it in the plane of a and b, and 1.92 normal to that of the calculated C2/m cell"}, "vCPU_hours": 0.08, "longest_run": "Our DFT code, r²SCAN+D3 DFPT Γ-point phonons, permittivity and Born charges with their ground state (9 atoms, 100 k-points, 100-point k-mesh for the density and further k-points of its own for the field's response): 18 s on 16 vCPUs (Intel Xeon)", "notes_on_the_results": {"notes": ["The k-mesh may be coarse for the vibrations. It wasn't refined further, since a small error in their forces would change the static permittivity by under 4%."]}}, {"method": "r²SCAN+D4", "program": "our DFT code", "structure_from": "r²SCAN+D4", "calculation": "the dielectric response", "values": {"static permittivity": 11.2}, "details": {"static permittivity": "a mean over directions, with 7.56 along a, 17.4 across it in the plane of a and b, and 8.71 normal to that of the calculated C2/m cell"}, "vCPU_hours": 0.51, "longest_run": "Our DFT code, r²SCAN+D4 finite-difference Γ-point phonons with their ground state (9 atoms, 80 k-points): 1.8 min on 16 vCPUs (Intel Xeon)", "time_is_shared_with": ["r²SCAN"]}, {"method": "r²SCAN+rVV10", "program": "our DFT code", "structure_from": "r²SCAN+rVV10", "calculation": "the dielectric response", "values": {"static permittivity": 11.8}, "details": {"static permittivity": "a mean over directions, with 8.28 along a, 18.1 across it in the plane of a and b, and 8.96 normal to that of the calculated C2/m cell"}, "vCPU_hours": 0.34, "longest_run": "Our DFT code, r²SCAN+rVV10 finite-difference Γ-point phonons with their ground state (9 atoms, 100 k-points): 71 s on 16 vCPUs (Intel Xeon)", "time_is_shared_with": ["r²SCAN"]}], "functionals with a Hubbard U": [{"method": "PBE+U", "program": "our DFT code", "structure_from": "PBE+U", "calculation": "the dielectric response", "qualified_as": {"refractive index": "of the electrons alone, at long wavelengths", "birefringence": "of the electrons alone, at long wavelengths; in size"}, "caution": "Some of these results are doubtful; see the notes after them.", "values": {"static permittivity": 11.4, "electronic permittivity": 3.7, "refractive index": 1.92, "birefringence": 0.274}, "details": {"static permittivity": "a mean over directions, with 7.88 along a, 17.4 across it in the plane of a and b, and 8.86 normal to that of the calculated C2/m cell", "electronic permittivity": "a mean over directions, with 3.24 along a, 4.29 across it in the plane of a and b, and 3.58 normal to that of the calculated C2/m cell", "refractive index": "a mean over directions, with 1.8 along a, 2.07 across it in the plane of a and b, and 1.89 normal to that of the calculated C2/m cell"}, "vCPU_hours": 0.52, "longest_run": "Our DFT code, PBE+U DFPT Γ-point phonons, permittivity and Born charges with their ground state (9 atoms, 120 k-points, 480-point k-mesh for the field's response in a reduced basis): 1.9 min on 16 vCPUs (AMD EPYC)"}], "hybrid functionals": [{"method": "B3LYP", "program": "our DFT code", "structure_from": "B3LYP", "calculation": "the dielectric response", "qualified_as": {"refractive index": "of the electrons alone, at long wavelengths", "birefringence": "of the electrons alone, at long wavelengths; in size"}, "caution": "Some of these results are doubtful; see the notes after them.", "values": {"static permittivity": 10.4, "electronic permittivity": 3.31, "refractive index": 1.82, "birefringence": 0.209}, "details": {"static permittivity": "a mean over directions, with 7.13 along a, 16 across it in the plane of a and b, and 7.98 normal to that of the calculated C2/m cell", "electronic permittivity": "a mean over directions, with 2.97 along a, 3.72 across it in the plane of a and b, and 3.24 normal to that of the calculated C2/m cell", "refractive index": "a mean over directions, with 1.72 along a, 1.93 across it in the plane of a and b, and 1.8 normal to that of the calculated C2/m cell"}, "vCPU_hours": 3.8, "longest_run": "Our DFT code, B3LYP DFPT Γ-point phonons with their ground state (9 atoms, 45 k-points): 10 min on 16 vCPUs (Intel Xeon)"}, {"method": "HSE06", "program": "our DFT code", "structure_from": "HSE06", "calculation": "the dielectric response", "qualified_as": {"refractive index": "of the electrons alone, at long wavelengths", "birefringence": "of the electrons alone, at long wavelengths; in size"}, "caution": "Some of these results are doubtful; see the notes after them.", "values": {"static permittivity": 10.0, "electronic permittivity": 3.28, "refractive index": 1.81, "birefringence": 0.183}, "details": {"static permittivity": "a mean over directions, with 7.27 along a, 14.8 across it in the plane of a and b, and 8.03 normal to that of the calculated C2/m cell", "electronic permittivity": "a mean over directions, with 2.99 along a, 3.64 across it in the plane of a and b, and 3.22 normal to that of the calculated C2/m cell", "refractive index": "a mean over directions, with 1.73 along a, 1.91 across it in the plane of a and b, and 1.79 normal to that of the calculated C2/m cell"}, "vCPU_hours": 12, "longest_run": "Our DFT code, HSE06 DFPT permittivity and Born charges with their ground state (9 atoms, 24 k-points, 24-point k-mesh for the field's response in a reduced basis, 32-point k-mesh for the exact exchange in that response): 20 min on 32 vCPUs (Intel Xeon)"}, {"method": "HSE06+D3", "program": "our DFT code", "structure_from": "HSE06+D3", "calculation": "the dielectric response", "qualified_as": {"refractive index": "of the electrons alone, at long wavelengths", "birefringence": "of the electrons alone, at long wavelengths; in size"}, "values": {"static permittivity": 10.7, "electronic permittivity": 3.59, "refractive index": 1.89, "birefringence": 0.16}, "details": {"static permittivity": "a mean over directions, with 7.9 along a, 15.6 across it in the plane of a and b, and 8.69 normal to that of the calculated C2/m cell", "electronic permittivity": "a mean over directions, with 3.34 along a, 3.95 across it in the plane of a and b, and 3.47 normal to that of the calculated C2/m cell", "refractive index": "a mean over directions, with 1.83 along a, 1.99 across it in the plane of a and b, and 1.86 normal to that of the calculated C2/m cell"}, "vCPU_hours": 13, "longest_run": "Our DFT code, HSE06 DFPT permittivity and Born charges with their ground state (9 atoms, 24 k-points, 24-point k-mesh for the field's response in a reduced basis, 32-point k-mesh for the exact exchange in that response): 21 min on 32 vCPUs (AMD EPYC)"}, {"method": "HSEsol", "program": "our DFT code", "structure_from": "HSEsol", "calculation": "the dielectric response", "qualified_as": {"refractive index": "of the electrons alone, at long wavelengths", "birefringence": "of the electrons alone, at long wavelengths; in size"}, "values": {"static permittivity": 9.73, "electronic permittivity": 3.37, "refractive index": 1.84, "birefringence": 0.171}, "details": {"static permittivity": "a mean over directions, with 7.22 along a, 13.9 across it in the plane of a and b, and 8.04 normal to that of the calculated C2/m cell", "electronic permittivity": "a mean over directions, with 3.09 along a, 3.72 across it in the plane of a and b, and 3.31 normal to that of the calculated C2/m cell", "refractive index": "a mean over directions, with 1.76 along a, 1.93 across it in the plane of a and b, and 1.82 normal to that of the calculated C2/m cell"}, "vCPU_hours": 8.1, "longest_run": "Our DFT code, HSEsol DFPT permittivity and Born charges with their ground state (9 atoms, 24 k-points, 24-point k-mesh for the field's response in a reduced basis, 32-point k-mesh for the exact exchange in that response): 11 min on 32 vCPUs (AMD EPYC)"}, {"method": "PBE0", "program": "our DFT code", "structure_from": "PBE0", "calculation": "the dielectric response", "qualified_as": {"refractive index": "of the electrons alone, at long wavelengths", "birefringence": "of the electrons alone, at long wavelengths; in size"}, "caution": "Some of these results are doubtful; see the notes after them.", "values": {"static permittivity": 9.95, "electronic permittivity": 3.26, "refractive index": 1.81, "birefringence": 0.177}, "details": {"static permittivity": "a mean over directions, with 7.23 along a, 14.6 across it in the plane of a and b, and 7.98 normal to that of the calculated C2/m cell", "electronic permittivity": "a mean over directions, with 2.98 along a, 3.6 across it in the plane of a and b, and 3.2 normal to that of the calculated C2/m cell", "refractive index": "a mean over directions, with 1.73 along a, 1.9 across it in the plane of a and b, and 1.79 normal to that of the calculated C2/m cell"}, "vCPU_hours": 3.8, "longest_run": "Our DFT code, PBE0 DFPT Γ-point phonons with their ground state (9 atoms, 45 k-points): 10 min on 16 vCPUs (AMD EPYC)"}, {"method": "r²SCAN with independent particles and HSE06's gap", "program": "our DFT code", "structure_from": "r²SCAN", "calculation": "an absorption spectrum", "qualified_as": {"electronic permittivity": "a mean over directions"}, "values": {"electronic permittivity": 3.96}, "vCPU_hours": 0.24, "longest_run": "Our DFT code, r²SCAN single point with independent-particle optics (9 atoms, 144 k-points, 43 empty bands): 2.7 min on 4 vCPUs (AMD EPYC)", "time_is_shared_with": ["r²SCAN with independent particles and HSE06's gap, at 589 nm", "r²SCAN with independent particles and HSE06's gap, at long wavelengths"]}, {"method": "r²SCAN with independent particles and HSE06's gap, at 589 nm", "program": "our DFT code", "structure_from": "r²SCAN", "calculation": "an absorption spectrum", "qualified_as": {"refractive index": "a mean over directions", "birefringence": "in size"}, "values": {"refractive index": 2.05, "birefringence": 0.12}, "vCPU_hours": 0.24, "longest_run": "Our DFT code, r²SCAN single point with independent-particle optics (9 atoms, 144 k-points, 43 empty bands): 2.7 min on 4 vCPUs (AMD EPYC)", "time_is_shared_with": ["r²SCAN with independent particles and HSE06's gap", "r²SCAN with independent particles and HSE06's gap, at long wavelengths"]}, {"method": "r²SCAN with independent particles and HSE06's gap, at long wavelengths", "program": "our DFT code", "structure_from": "r²SCAN", "calculation": "an absorption spectrum", "qualified_as": {"refractive index": "a mean over directions", "birefringence": "in size"}, "values": {"refractive index": 1.99, "birefringence": 0.123}, "vCPU_hours": 0.24, "longest_run": "Our DFT code, r²SCAN single point with independent-particle optics (9 atoms, 144 k-points, 43 empty bands): 2.7 min on 4 vCPUs (AMD EPYC)", "time_is_shared_with": ["r²SCAN with independent particles and HSE06's gap", "r²SCAN with independent particles and HSE06's gap, at 589 nm"]}, {"method": "r²SCAN0", "program": "our DFT code", "structure_from": "r²SCAN0", "calculation": "the dielectric response", "qualified_as": {"refractive index": "of the electrons alone, at long wavelengths", "birefringence": "of the electrons alone, at long wavelengths; in size"}, "values": {"static permittivity": 9.91, "electronic permittivity": 3.33, "refractive index": 1.82, "birefringence": 0.147}, "details": {"static permittivity": "a mean over directions, with 7.13 along a, 14.5 across it in the plane of a and b, and 8.14 normal to that of the calculated C2/m cell", "electronic permittivity": "a mean over directions, with 3.09 along a, 3.63 across it in the plane of a and b, and 3.26 normal to that of the calculated C2/m cell", "refractive index": "a mean over directions, with 1.76 along a, 1.9 across it in the plane of a and b, and 1.8 normal to that of the calculated C2/m cell"}, "vCPU_hours": 4.6, "longest_run": "Our DFT code, r²SCAN0 DFPT Γ-point phonons with their ground state (9 atoms, 60 k-points): 12 min on 16 vCPUs (AMD EPYC)"}, {"method": "r²SCANh", "program": "our DFT code", "structure_from": "r²SCANh", "calculation": "the dielectric response", "qualified_as": {"refractive index": "of the electrons alone, at long wavelengths", "birefringence": "of the electrons alone, at long wavelengths; in size"}, "values": {"static permittivity": 10.7, "electronic permittivity": 3.54, "refractive index": 1.88, "birefringence": 0.199}, "details": {"static permittivity": "a mean over directions, with 7.33 along a, 16.1 across it in the plane of a and b, and 8.51 normal to that of the calculated C2/m cell", "electronic permittivity": "a mean over directions, with 3.21 along a, 3.97 across it in the plane of a and b, and 3.43 normal to that of the calculated C2/m cell", "refractive index": "a mean over directions, with 1.79 along a, 1.99 across it in the plane of a and b, and 1.85 normal to that of the calculated C2/m cell"}, "vCPU_hours": 5.7, "longest_run": "Our DFT code, r²SCANh DFPT Γ-point phonons with their ground state (9 atoms, 60 k-points): 19 min on 16 vCPUs (Intel Xeon)"}]}, "notes_on_the_results": {"notes_on_several_methods": [{"methods": ["BLYP", "PBE", "revPBE", "RPBE", "revPBE+D3", "PBE+U", "B3LYP", "HSE06", "PBE0"], "note": "Its relaxation moved far from the starting structure, so its bonding may differ from the real crystal's."}]}}